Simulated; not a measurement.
{"formula": "Cu2Cr3NbS8", "space_group": "Pmna", "property": "electric field gradients and quadrupole couplings", "method": {"name": "r²SCAN", "program": "dft", "known_error": "In our tests on 74 crystals, none a known magnet or with a U, 83 quadrupole couplings lay typically 10% from the measured ones, but small ones can be far off, and in four salts with nearly degenerate d orbitals Fe's Mössbauer splittings were mostly 1.6 to 3 times too large."}, "notes": ["The gradients are for atoms at rest. Vzz is the tensor's principal value of largest size. A coupling is the size of eQVzz/h, for the isotope's tabulated quadrupole moment Q (Stone, IAEA, INDC(NDS)-0833, 2021). A site's number counts its element's sites in the structure's order.", "The gradients are those of the magnetic state, whose order, uneven filling of the orbitals or slight distortion can give a site a gradient or an asymmetry that the structure's symmetry forbids. Where it makes a site's atoms differ, the largest is given. An NQR line leaves out the hyperfine field of that order, which would split it.", "The remaining notes are on the crystal's structure and ground state.", "r²SCAN can give a metal moments that are too large, or that the real one lacks, and can choose the wrong order."], "caution": "Some of these results are doubtful; see the notes after them.", "values": {"sites": {"Cu": {"Vzz_1e21_V_per_m2": -1.8, "asymmetry": 0.14, "Vzz_axis": "towards a neighbouring S", "isotope": "63Cu", "quadrupole_coupling_size_MHz": 9.6, "highest_NQR_line_MHz": 4.82}, "Cr1": {"Vzz_1e21_V_per_m2": 2.29, "asymmetry": 0.57, "isotope": "53Cr", "quadrupole_coupling_size_MHz": 8.32, "highest_NQR_line_MHz": 4.38}, "Cr2": {"Vzz_1e21_V_per_m2": -0.99, "asymmetry": 0.99, "isotope": "53Cr", "quadrupole_coupling_size_MHz": 3.6, "highest_NQR_line_MHz": 2.07}, "Nb": {"Vzz_1e21_V_per_m2": 1.23, "asymmetry": 0.73, "isotope": "93Nb", "quadrupole_coupling_size_MHz": 9.55, "highest_NQR_line_MHz": 1.52}, "S1": {"Vzz_1e21_V_per_m2": -0.85, "asymmetry": 0.08, "isotope": "33S", "quadrupole_coupling_size_MHz": 1.43, "highest_NQR_line_MHz": 0.714}, "S2": {"Vzz_1e21_V_per_m2": -3.08, "asymmetry": 0.38, "isotope": "33S", "quadrupole_coupling_size_MHz": 5.16, "highest_NQR_line_MHz": 2.64}, "S3": {"Vzz_1e21_V_per_m2": -3.27, "asymmetry": 0.1, "isotope": "33S", "quadrupole_coupling_size_MHz": 5.49, "highest_NQR_line_MHz": 2.75}}}, "structure": {"cell": {"a": 7.098, "b": 6.964, "c": 9.931}, "sites": [["Cu", "4h", 0, 0.2335, 0.3744], ["Cr", "2a", 0, 0, 0], ["Cr", "4g", 0.25, 0.7438, 0.25], ["Nb", "2d", 0, 0.5, 0], ["S", "4h", 0, 0.0258, 0.7595], ["S", "4h", 0, 0.4954, 0.7526], ["S", "8i", 0.2409, 0.2456, 0.9934]], "relaxed_in": "r²SCAN", "starting_structure": "a calculated one from the Materials Project"}, "ground_state": {"method": "r²SCAN", "program": "dft", "energy_above_hull_meV_per_atom": 0, "magnetic_order": "antiferromagnetic"}, "notes_on_the_results": {"notes": ["Among the atoms of Cu, Vzz lies along 2 different directions.", "By Löwdin's projections, Cu's d orbitals hold 9.72 electrons, and dxy + dx²−y² − (dxz + dyz)/2 − dz² is 0.00, with z along the axis of Vzz. These counts move charge from anions to cations, so they compare only between sites with like neighbours, and to about 0.03 electron. A positive imbalance makes Vzz more positive, but uneven p orbitals, which aren't counted, often outweigh it.", "At Cr1, Cr2, Nb, S1, S2 and S3, a coarser mesh of k-points may change the gradient by up to a quarter, or by 0.04 × 10²¹ V/m² where it is small.", "Where the asymmetry is near 1, Vzz's sign and axis say little.", "The remaining notes are on the crystal's structure and ground state.", "The crystal's relaxation began in space group P222_1 with 28 atoms in the primitive cell, and ended within 0.03 Å of the higher symmetry of space group Pmna.", "The ground state's bands, in r²SCAN, touch or overlap only slightly, and that functional can close a real gap."]}, "run_times": {"this_property": ["r²SCAN single point with electric field gradients, 2 runs (56 atoms, spin-polarised): 3.4 min (60 k-points) and 4.9 min (108 k-points) on 16 vCPUs (AMD EPYC).", "r²SCAN single point (56 atoms, 96 k-points, spin-polarised): 6.4 min on 16 vCPUs (AMD EPYC).", "Together these used 3.9 vCPU-hours."]}}